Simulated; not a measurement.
{"material": "HfMoGe", "space_group": "Pnma (62)", "method": "Plane-wave PAW DFT in our DFT code, on a perfect, fully ordered crystal, which may really be disordered, or stable only at another pressure or temperature. The main method, r²SCAN, relaxed it at 0 K within its space group, and searched its primitive cell for a lower electronic or magnetic state. Its Fermi surface is in r²SCAN, PBEsol, LAK (the meta-GGA of Lebeda, Aschebrock and Kümmel), HSE06 and r²SCAN with spin–orbit coupling, all from that structure and any moments, with no further search. Spin–orbit coupling is left out unless it's named. The interpolated bands were cut into sheets at a row of energies, for a thermal mean at 295 K, and Chambers's formula was summed over the electrons' semiclassical orbits on them, without magnetic breakdown. Except in any section on phonons, the scattering isn't calculated. Every state is assumed to have either the same mean free path λ or the same relaxation time, whose size then cancels from the weak-field Hall coefficient. In r²SCAN with spin–orbit coupling the sheets are the program's coarser ones, since the run with the usual ones failed. The Hall tensors for assumed scattering in r²SCAN with spin–orbit coupling, at 295 K, and any bands' parts of them, come instead from further runs, in which our own code summed the weak-field limit of Chambers's formula over the sheets' triangles, with no orbits. Those sheets were cut at the usual accuracy, though in r²SCAN with spin–orbit coupling without the program's optional refinement.", "definitions": "The Hall tensor R is that of E = (R B) × J, and is negative for electrons. Its mean is a third of its trace. The Hall density is 1/|eR|, from that mean, and counts the carriers only for a single round pocket. ρλ is the resistivity times an equal path, and its mean is that of the mean conductivity. The Hall mobility is the size of the mean R over the mean resistivity, so in an anisotropic metal it mixes directions. It's left out where the anisotropy is extreme, or puts it above the mobility for every choice of axes. The ballistic conductance is per area of the named plane. x lies along a, y in the plane of a and b, and z at right angles to both.", "tests": "Our tests, as shares of a Hall tensor's largest component (or of 0.5e-10 m³/C, if that is more), for assumed scattering: in the main method, finer meshes and sheets moved about 4,000 metals' tensors at 0 K by a median 0.3%, about one in 100 by over 10%, and the worst by 56%. Our own sum over the triangles stands in for the orbits where the usual sheets failed, where ρλ differs over tenfold between directions, or where the tensors at 0 and 295 K lie very far apart. In PBEsol, VASP with BoltzTraP2 repeated 131 cells of up to 8 atoms within a median 2.5% for equal paths and 5% for equal times, though a tenth were over about 20% off, and the worst 73%. The finer settings moved the mean transverse magnetoresistance at 100 T nm by a median 0.3% of itself and up to 20%, where it's over 0.001%. HSE06's k-mesh is twice as coarse as the others', and neither it nor the phonons' meshes were tested.", "lab_check": "Our Hall coefficients missed their lab check, which was fixed beforehand for equal paths. In 15 nonmagnetic compounds at room temperature, two of them silicides and none an aluminide, the main method's differed from the measured ones by a median 59%, with one sign wrong, and 5 of 14 elements' signs were wrong too. For equal times the compounds' differed by 57%, with no sign wrong. With the phonons' own scattering they differed by 39%, with no sign wrong, in the 14 that gave a value. Most of the measurements are of films or were read off figures, and three doubtful ones were left out. Other studies of three of our worst misses, which we looked for only afterwards, differ from those used by up to tenfold and lie nearer to ours, so these figures may overstate our errors up to twofold.", "series": ["Crystals in Pnma with 4 Ge, 4 Hf and 4 X in the primitive cell: Hall coefficients"], "doubts": ["Some of these results are doubtful; see the notes after them."], "with_the_phonons'_scattering": "Its phonons weren't calculated, so its stability is unchecked too.", "Hall_coefficient_at_295_K_for_assumed_scattering_1e-10_m3_C": {"r²SCAN": {"equal_mean_free_paths": {"field along a": 0.365, "field along b": -3.99, "field along c": -1.18, "mean": -1.6}, "equal_relaxation_times": {"field along a": -2.21, "field along b": -7.63, "field along c": 0.241, "mean": -3.2}}, "PBEsol": {"equal_mean_free_paths": {"field along a": -2.0, "field along b": -4.24, "field along c": -3.04, "mean": -3.09}, "equal_relaxation_times": {"field along a": -2.77, "field along b": -6.09, "field along c": -0.866, "mean": -3.24}}, "LAK": {"equal_mean_free_paths": {"field along a": 3.45, "field along b": -4.76, "field along c": 2.31, "mean": 0.331}, "equal_relaxation_times": {"field along a": -1.2, "field along b": -9.35, "field along c": 2.34, "mean": -2.74}}, "HSE06": {"equal_mean_free_paths": {"field along a": 4.7, "field along b": -5.09, "field along c": 4.64, "mean": 1.42}, "equal_relaxation_times": {"field along a": -1.21, "field along b": -10.4, "field along c": 3.59, "mean": -2.69}}, "r²SCAN with spin–orbit coupling": {"equal_mean_free_paths": {"field along a": 0.623, "field along b": -5.02, "field along c": 0.548, "mean": -1.28}, "equal_relaxation_times": {"field along a": -2.05, "field along b": -8.84, "field along c": 1.25, "mean": -3.21}}}, "its_mean_for_equal_paths": {"sign": "The methods disagree on its sign.", "range_across_methods_1e-10_m3_C": 4.51, "as_percent_of_their_mean_size": 290.0, "equal_times_give_the_opposite_sign_in": ["LAK", "HSE06"]}, "from_that_mean": {"r²SCAN": {"sign": "as of electrons", "Hall_density_1e22_per_cm3": 3.9, "Hall_density_per_atom": 0.666, "Hall_mobility_for_each_nm_of_path_cm2_V_s": 0.692}, "PBEsol": {"sign": "as of electrons", "Hall_density_1e22_per_cm3": 2.02, "Hall_density_per_atom": 0.345, "Hall_mobility_for_each_nm_of_path_cm2_V_s": 1.44}, "r²SCAN with spin–orbit coupling": {"sign": "as of electrons", "Hall_density_1e22_per_cm3": 4.86, "Hall_density_per_atom": 0.83, "Hall_mobility_for_each_nm_of_path_cm2_V_s": 0.511}}, "by_band_in_r²SCAN_for_equal_paths": {"about": "The bands near the Fermi level, upwards in energy, but for those with next to no part. Two that a screw axis sticks together on a face of the zone count as one.", "bands": [{"percent_of_the_conductivity": 55.4, "part_of_the_mean_Hall_coefficient_1e-10_m3_C": 8.06}, {"percent_of_the_conductivity": 43.5, "part_of_the_mean_Hall_coefficient_1e-10_m3_C": -9.07}, {"percent_of_the_conductivity": 1.1, "part_of_the_mean_Hall_coefficient_1e-10_m3_C": -0.586}]}, "magnetoresistance": {"about": "The rise of the resistivity in a field, in % and to no finer than 0.001, for equal paths. It depends only on the field times the path. A mean is over fields and currents along x, y and z. These values have no lab check.", "transverse_mean": {"r²SCAN": {"100 T nm": 2.7, "1000 T nm": 73.0}, "PBEsol": {"100 T nm": 2.7, "1000 T nm": 71.0}, "LAK": {"100 T nm": 2.8, "1000 T nm": 75.0}, "HSE06": {"100 T nm": 2.7, "1000 T nm": 75.0}, "r²SCAN with spin–orbit coupling": {"100 T nm": 3.1, "1000 T nm": 75.0}}, "longitudinal_mean": {"r²SCAN": {"100 T nm": 1.1, "1000 T nm": 22.0}, "PBEsol": {"100 T nm": 1.1, "1000 T nm": 23.0}, "LAK": {"100 T nm": 1.1, "1000 T nm": 21.0}, "HSE06": {"100 T nm": 1.1, "1000 T nm": 21.0}, "r²SCAN with spin–orbit coupling": {"100 T nm": 0.83, "1000 T nm": 16.0}}, "in_r²SCAN_at_100_T_nm": {"field along x": {"current along x": 1.1, "current along y": 2.6, "current along z": 2.3}, "field along y": {"current along x": 3.3, "current along y": 1.1, "current along z": 2.9}, "field along z": {"current along x": 2.5, "current along y": 2.7, "current along z": 1.0}}}, "Fermi_surface": {"r²SCAN": {"rho_lambda_1e-16_ohm_m2": {"along a": 21.5, "along b": 28.0, "along c": 21.0, "mean": 23.1}, "mean_speed_1e5_m_s": 4.39, "ballistic_conductance_1e15_S_m2": {"(001)": 0.351, "(100)": 0.34, "(010)": 0.287, "(110)": 0.305, "(101)": 0.338, "(011)": 0.293, "(111)": 0.306}}, "PBEsol": {"rho_lambda_1e-16_ohm_m2": {"along a": 19.9, "along b": 25.5, "along c": 20.1, "mean": 21.5}, "mean_speed_1e5_m_s": 4.02, "ballistic_conductance_1e15_S_m2": {"(001)": 0.372, "(100)": 0.367, "(010)": 0.313, "(110)": 0.331, "(101)": 0.362, "(011)": 0.318, "(111)": 0.331}}, "LAK": {"rho_lambda_1e-16_ohm_m2": {"along a": 23.1, "along b": 28.9, "along c": 22.1, "mean": 24.4}, "mean_speed_1e5_m_s": 4.53, "ballistic_conductance_1e15_S_m2": {"(001)": 0.333, "(100)": 0.319, "(010)": 0.275, "(110)": 0.29, "(101)": 0.318, "(011)": 0.282, "(111)": 0.292}}, "HSE06": {"rho_lambda_1e-16_ohm_m2": {"along a": 24.5, "along b": 30.0, "along c": 22.8, "mean": 25.4}, "mean_speed_1e5_m_s": 5.18, "ballistic_conductance_1e15_S_m2": {"(001)": 0.321, "(100)": 0.303, "(010)": 0.264, "(110)": 0.278, "(101)": 0.305, "(011)": 0.271, "(111)": 0.28}}, "r²SCAN with spin–orbit coupling": {"rho_lambda_1e-16_ohm_m2": {"along a": 23.5, "along b": 29.3, "along c": 23.4, "mean": 25.1}, "mean_speed_1e5_m_s": 4.18, "ballistic_conductance_1e15_S_m2": {"(001)": 0.318, "(100)": 0.311, "(010)": 0.268, "(110)": 0.284, "(101)": 0.308, "(011)": 0.274, "(111)": 0.286}}}, "at_0_K": {"Hall_coefficient_1e-10_m3_C": {"r²SCAN": {"equal_mean_free_paths": {"field along a": 0.067, "field along b": -3.45, "field along c": -2.21, "mean": -1.86}, "equal_relaxation_times": {"field along a": -2.23, "field along b": -7.31, "field along c": -0.185, "mean": -3.24}}}, "largest_change_of_a_component_with_finer_meshes_and_sheets_in_r²SCAN": {"equal_mean_free_paths": {"1e-10_m3_C": 0.006, "percent_of_the_largest_component": 0.2}, "equal_relaxation_times": {"1e-10_m3_C": 0.015, "percent_of_the_largest_component": 0.2}}}, "copper_calculated_likewise": {"Hall_coefficient_at_295_K_1e-10_m3_C": {"with_the_phonons'_scattering": {"r²SCAN": -0.399, "PBEsol": -0.389, "RPBE": -0.477}, "equal_mean_free_paths": {"r²SCAN": -0.357, "PBEsol": -0.358, "LAK": -0.35, "HSE06": -0.375}, "equal_relaxation_times": {"r²SCAN": -0.452, "PBEsol": -0.453, "LAK": -0.444, "HSE06": -0.472}}, "transverse_magnetoresistance_at_100_T_nm_percent": {"r²SCAN": 0.027, "PBEsol": 0.027, "LAK": 0.027, "HSE06": 0.028}}, "structure_in_r²SCAN": {"conventional_cell": {"lengths_A": [6.9761, 3.5325, 8.3134], "angles_deg": [90.0, 90.0, 90.0]}, "primitive_vectors_A": [[6.9761, 0.0, 0.0], [0.0, 3.5325, 0.0], [0.0, 0.0, 8.3134]], "fractional_sites": [["Hf", 0.0492, 0.25, 0.1669], ["Hf", 0.4508, 0.75, 0.6669], ["Hf", 0.9508, 0.75, 0.8331], ["Hf", 0.5492, 0.25, 0.3331], ["Mo", 0.1313, 0.25, 0.5617], ["Mo", 0.3687, 0.75, 0.0617], ["Mo", 0.8687, 0.75, 0.4383], ["Mo", 0.6313, 0.25, 0.9383], ["Ge", 0.2513, 0.25, 0.8617], ["Ge", 0.2487, 0.75, 0.3617], ["Ge", 0.7487, 0.75, 0.1383], ["Ge", 0.7513, 0.25, 0.6383]]}, "notes_on_the_results": {"doubts": ["For a field along at least one axis, the Hall coefficient's sign depends on the scattering.", "In r²SCAN its bands' parts of the mean Hall coefficient for equal paths nearly cancel, so unequal scattering could change even its sign."]}, "run_times": ["r²SCAN relaxation of the crystal, with a search for lower electronic states, in our DFT code (12 atoms): 214 s on 32 vCPUs (AMD EPYC).", "r²SCAN Fermi sheets at 295 K, with their orbits in a magnetic field, in our DFT code (12 atoms): 221 s on 16 vCPUs (AMD EPYC).", "r²SCAN Fermi sheets at 0 K, with their orbits in a magnetic field, in our DFT code, 2 runs (12 atoms): 102 to 120 s each on 16 vCPUs (Intel Xeon).", "PBEsol Fermi sheets at 295 K, with their orbits in a magnetic field, in our DFT code (12 atoms): 316 s on 16 vCPUs (Intel Xeon).", "LAK Fermi sheets at 295 K, with their orbits in a magnetic field, in our DFT code (12 atoms): 112 s on 16 vCPUs (AMD EPYC 9R45).", "HSE06 Fermi sheets at 295 K, with their orbits in a magnetic field, in our DFT code (12 atoms): 450 s on 16 vCPUs (AMD EPYC 9755).", "r²SCAN with spin–orbit coupling Fermi sheets at 295 K, with their orbits in a magnetic field, in our DFT code, in which at least one calculation stopped for want of memory: 180 s on 16 vCPUs (AMD EPYC).", "r²SCAN with spin–orbit coupling Fermi sheets at 295 K, with their orbits in a magnetic field, in our DFT code (12 atoms): 524 s on 16 vCPUs (Intel Xeon).", "r²SCAN with spin–orbit coupling Fermi sheets at 295 K, for the sum over their triangles, in our DFT code (12 atoms): 633 s on 16 vCPUs (Intel Xeon)."]}